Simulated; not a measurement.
{"formula": "LaSbO4", "space_group": "P2_1/c", "property": "relaxed structure and formation energy", "method": {"name": "r²SCAN", "program": "dft", "known_error": "On oxides and halides in our tests, it missed measured formation enthalpies by 0.07 eV per atom and volumes by 1% on average. Its competing phases and elements may have used any of our builds. Put on one zero, their energies agreed within 0.13 meV per atom in nine of ten, but about one magnetic run in fifty ended in another state."}, "notes": ["A learned potential took the relaxation's first steps, and DFT finished it. No distortion of lower symmetry was looked for, except any that an order of spins or orbitals brings, so the crystal may be unstable against one.", "The values with spin–orbit coupling rest on a further run, with no atom moved. All the others leave it out.", "The hull is built from a list of measured and predicted phases of these elements, in the same method. Most of those were relaxed by a learned potential and then loosely by DFT, which in a few left the potential's cell as it was.", "A label such as O1 counts that element's sites, in the structure's order.", "A crystal with this formula and space group has been made, but this one began from another, predicted structure, and needn't have the same arrangement of atoms.", "The formation energy is relative to double hcp La, rhombohedral Sb and O₂ molecules.", "The gap in r²SCAN is typically 20 to 30% too narrow, by our tests."], "values": {"formation_energy_eV_per_atom": -2.58, "energy_above_hull_meV_per_atom": 0, "cohesive_energy_eV_per_atom": 5.55, "band_gap_eV": 3.04, "gap_is_direct": false, "least_direct_gap_eV": 3.1, "density_g_per_cm3": 6.53, "volume_Å3_per_atom": 13.76, "magnetic_order": "none", "formation_energy_with_spin_orbit_eV_per_atom": -2.574, "band_gap_with_spin_orbit_eV": 3.04, "least_direct_gap_with_spin_orbit_eV": 3.1, "dimensions_of_bonding": 3, "is_polar": false, "nearest_neighbours_Å": {"Sb–O": 1.94, "La–O": 2.36}, "neighbours": {"La": "8 O at 2.36 to 2.89 Å [1 more O at 3.45 Å]", "Sb": "6 O at 1.94 to 2.02 Å [SbO₆ octahedron, angles 79 to 98°]", "O1": "1 Sb at 1.99 Å and 3 La (1 at 2.40, 1 at 2.42 and 1 at 2.59 Å)", "O2": "1 Sb at 1.94 Å and 3 La (1 at 2.36, 1 at 2.48 and 1 at 2.89 Å)", "O3": "2 Sb at 2.01 and 2.02 Å (150° apart) and 1 La at 2.54 Å", "O4": "2 Sb at 1.98 and 2.02 Å (140° apart) and 1 La at 2.78 Å"}, "shortest_distances_of_other_pairs_Å": {"La–Sb": 3.57, "Sb–Sb": 3.76, "La–La": 3.9}, "lowest_mixture_of_other_formulas": [{"formula": "LaSb3O9", "space_group": "Cmcm", "share_of_atoms": 0.542, "formation_energy_eV_per_atom": -2.013, "structure_is_from": "the Materials Project"}, {"formula": "La3SbO7", "space_group": "Cmcm", "share_of_atoms": 0.458, "formation_energy_eV_per_atom": -3.158, "structure_is_from": "the Materials Project"}], "energy_above_that_mixture_meV_per_atom": -42}, "structure": {"cell": {"a": 7.731, "b": 5.602, "c": 7.785, "beta": 101.72}, "sites": [["La", "4e", 0.1556, 0.2299, 0.404], ["Sb", "4e", 0.3352, 0.7342, 0.2016], ["O", "4e", 0.122, 0.5266, 0.1728], ["O", "4e", 0.1701, 0.5038, 0.6363], ["O", "4e", 0.3319, 0.6567, 0.9488], ["O", "4e", 0.4444, 0.083, 0.7882]], "relaxed_in": "r²SCAN", "before_relaxation": {"source": "a calculated one from the Alexandria database", "space_group": "P2_1/c", "cell": {"a": 7.832, "b": 5.634, "c": 7.83, "beta": 101.19}, "sites": [["La", "4e", 0.1527, 0.2288, 0.4014], ["Sb", "4e", 0.3363, 0.7342, 0.2002], ["O", "4e", 0.122, 0.5264, 0.1735], ["O", "4e", 0.1718, 0.5013, 0.6337], ["O", "4e", 0.3306, 0.6476, 0.9469], ["O", "4e", 0.4417, 0.0853, 0.7928]]}}, "notes_on_the_results": {"notes": ["Through its 8 O, La shares edges with 6 La and 4 Sb, and corners with 2 Sb. Through its 6 O, Sb shares edges with 4 La, and corners with 2 La and 4 Sb (Sb–O–Sb 140 to 150°).", "Another structure of this formula, one from the Materials Project in space group P2_1/c too, is level with the crystal, and its volume is about 8% larger.", "No moments survive from a start with parallel spins.", "The band gap is indirect, from a point near k = (0.19, 0, −0.34) to Γ. At their nearest, the two edges' k-points lie 0.29 Å⁻¹ apart. The least direct gap lies at Γ. Here k is in the reciprocal axes of the conventional cell."]}, "run_times": {"relaxation_and_ground_state": ["The learned potential PET-MAD, first guess at the structure, which DFT may not use (24 atoms): 11 s on 4 vCPUs (AMD EPYC).", "r²SCAN single point, 2 runs (24 atoms): 10 s (16 k-points) and 25 s (32 k-points, spin-polarised) on 4 vCPUs (AMD EPYC).", "r²SCAN single point (24 atoms, 120 k-points): 11 s on 16 vCPUs (AMD EPYC).", "r²SCAN relaxation (24 atoms, 32 k-points, 5 steps): 11 s on 16 vCPUs (AMD EPYC).", "r²SCAN single point with band energies (24 atoms, 32 k-points, bands at 92 k-points): 16 s on 16 vCPUs (AMD EPYC).", "r²SCAN single point with band energies, 2 runs (24 atoms, 32 k-points): 17 s (bands at 11 k-points) and 18 s (bands at 16 k-points) on 4 vCPUs (AMD EPYC).", "r²SCAN+SOC single point with band energies (24 atoms, 16 k-points, bands at 15 k-points): 20 s on 16 vCPUs (AMD EPYC).", "Together these used 21 vCPU-minutes."]}}